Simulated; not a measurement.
{"formula": "YZn5", "space_group": "P6/mmm", "property": "electric field gradients and quadrupole couplings", "method": {"name": "r²SCAN", "program": "dft", "known_error": "In our tests on 74 crystals, 83 quadrupole couplings of various elements lay typically 10% from the measured ones, and within 25% four times in five, though small ones can be far off."}, "notes": ["The gradients are for atoms at rest. Vzz is the tensor's principal value of largest size. A coupling is the size of eQVzz/h, for the isotope's tabulated quadrupole moment Q (Stone, IAEA, INDC(NDS)-0833, 2021). A site's number counts its element's sites in the structure's order."], "caution": "Some of these results are doubtful; see the notes after them.", "structure": {"cell": {"a": 5.266, "c": 4.133}, "sites": [["Y", "1a", 0, 0, 0], ["Zn", "2c", "1/3", "2/3", 0], ["Zn", "3g", 0.5, 0, 0.5]], "relaxed_in": "r²SCAN", "starting_structure": "a calculated one from the Materials Project"}, "values": {"sites": {"Y": {"Vzz_1e21_V_per_m2": 2.09, "asymmetry": 0.0}, "Zn1": {"Vzz_1e21_V_per_m2": -3.03, "asymmetry": 0.0, "Vzz_axis": "along c", "isotope": "67Zn", "quadrupole_coupling_size_MHz": 8.95, "highest_NQR_line_MHz": 2.68}, "Zn2": {"Vzz_1e21_V_per_m2": 0.81, "asymmetry": 0.69, "Vzz_axis": "at right angles to c", "isotope": "67Zn", "quadrupole_coupling_size_MHz": 2.39, "highest_NQR_line_MHz": 0.665}}}, "ground_state": {"method": "r²SCAN", "program": "dft", "energy_above_hull_meV_per_atom": 0, "magnetic_order": "none"}, "notes_on_the_results": {"notes": ["At Y, a coarser mesh of k-points may change the gradient by up to a quarter, or by 0.04 × 10²¹ V/m² where it is small."]}, "run_times": {"this_property": ["r²SCAN single point with electric field gradients (6 atoms, 5,120 k-points): 8 s on 16 vCPUs (AMD EPYC).", "r²SCAN single point with electric field gradients (6 atoms, 2,304 k-points): 19 s on 4 vCPUs (Intel Xeon).", "Together these used 3.4 vCPU-minutes."]}}